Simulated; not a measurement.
{"formula": "Rb4NaCe3Te8", "space_group": "R-3m", "property": "magnetic ground state among collinear orders", "method": {"name": "r²SCAN+rVV10", "program": "dft", "known_error": "On compounds of Ce, Yb and the actinides in our tests, it told rightly whether a magnet has a net moment or is an antiferromagnet in 29 of 41, and gave moments to 30 of 43 that have no magnetic order. Its competing phases and elements may have used any of our builds. Put on one zero, their energies agreed within 0.13 meV per atom in nine of ten, but about one magnetic run in fifty ended in another state."}, "notes": ["The moments are spins alone, and a site's is that within a sphere whose radius is about 0.4 of its atom's shortest bond.", "The values with spin–orbit coupling rest on a further run, with no atom moved and the spins started along c. All the others leave it out. A small change in Ce's spin doesn't show that the coupling matters little.", "r²SCAN leaves the 4f electron of trivalent Ce at the Fermi level, which can make an insulator a metal. A partly filled 4f shell has several states in r²SCAN, and a calculation can end in one that is up to 0.1 eV per atom above the lowest.", "r²SCAN+rVV10 can give a metal moments that are too large, or that the real one lacks, and can choose the wrong order.", "The moment on Ce is the spin alone, without the orbital moment, which opposes the spin and is usually larger."], "caution": "Some of these results are doubtful; see the notes after them.", "values": {"magnetic_order": "antiferromagnetic", "kind_of_order_is_decided_in_this_method": true, "net_moment_μB_per_formula_unit": 0.0, "site_moments_μB": {"Ce": [0.66, -0.66, 0.0]}, "with_spin_orbit": {"sizes_of_spin_moments_μB": {"Ce": {"from": 0.0, "to": 0.65}}}, "without_it_on_the_same_k_points": {"sizes_of_spin_moments_μB": {"Ce": {"from": 0.0, "to": 0.66}}}, "list_of_orders": [{"order": "the ground state's order (spins opposed in all of the Ce–Ce pairs at 4.60 Å)", "energy_meV_per_magnetic_atom": -28}, {"order": "spins opposed in 2/3 of the Ce–Ce pairs at 4.60 Å", "energy_meV_per_magnetic_atom": -14.5}, {"order": "parallel spins", "energy_meV_per_magnetic_atom": 0}, {"order": "no moments", "energy_meV_per_magnetic_atom": 132}]}, "structure": {"cell": {"a": 9.237, "c": 25.046}, "sites": [["Rb", "3a", 0, 0, 0], ["Rb", "9e", 0.5, 0, 0], ["Na", "3b", 0, 0, 0.5], ["Ce", "9d", 0.5, 0, 0.5], ["Te", "6c", 0, 0, 0.2351], ["Te", "18h", 0.1606, 0.8394, 0.0995]], "relaxed_in": "r²SCAN+rVV10", "starting_structure": "a calculated one from the Alexandria database"}, "ground_state": {"method": "r²SCAN+rVV10", "program": "dft", "energy_above_hull_meV_per_atom": 54}, "notes_on_the_results": {"notes": ["By their coarse meshes of k-points, the list's energies can be several meV off.", "Spins are opposed in all of the Ce–Ce pairs at 4.62 Å. The spins form alternating (110) layers, 4.6 Å apart.", "This is the lowest state found from five collinear starts. The list's distances and energies, per magnetic atom, are from rougher runs with fewer k-points, on the structure relaxed from parallel spins. With the two compared states relaxed and with the full k-points, this state lies 38 meV per magnetic atom below parallel spins. The atoms that count as magnetic here are 2/3 of the Ce.", "In its magnetic order, a distortion shifts atoms by up to 0.03 Å, which is averaged out in the structure that is given. Before that averaging, 1/3 of Ce has 6 Te (4 at 3.08 and 2 at 3.15 Å) and 2/3 has 6 Te (2 at 3.12, 2 at 3.14 and 2 at 3.18 Å).", "The ground state's Fermi level lies less than 0.1 eV below a gap of about 0.3 eV, with 2 holes between them for every 32 atoms."]}}